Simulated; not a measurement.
{"material": "amorphous Sn₆₃In₂₁Ga₁₆ oxide", "family": "amorphous oxide semiconductors", "design": {"base": "Sn", "second": "In", "second_percent": 21, "third": "Ga", "third_percent": 16, "fourth": null, "fourth_percent": 0}, "nominal_atomic_percent": {"Ga": 5.68, "In": 7.46, "O": 64.48, "Sn": 22.38}, "method": "The learned potential PET-MAD-S 1.6 cooled 6 melts of about 99 atoms (starting temperature 3300 to 3600 K) at 72 to 80 K/ps, with its pressure corrected to DFT's, to 45% of their starting temperature, and then to 300 K in a few ps. r²SCAN+rVV10 then relaxed each glass's atoms and volume at 0 K. Springs kept the hot anions from pairing. So fast a quench leaves more disorder than a real glass has, and the composition may really crystallise or unmix. VASP then calculated the cells in r²SCAN+rVV10 at one k-point, without spin. A cell counts as relaxed if no force is over 0.15 eV/Å. A learned potential proposes how the ions follow a strain or a field, and directions in which it slides are pinned. That can leave one cell's modulus a fifth too high. The moduli are Voigt's averages, an upper bound. Neighbours are counted within 1.32 times the cation's usual distance to its three nearest anions, and their means are over the cations. The mean bond length averages each kind of bond's median. The formation energy is from the elements' crystals and molecules, whose runs had their own cutoff and k-meshes, with no correction. The electrons' responses are plain r²SCAN's. ε∞ is from our DFT code, by perturbation theory on a 3×3×3 mesh, with the cells as VASP had relaxed them. The ions' part of κ is VASP's, with Born charges from a finite field at one k-point. The spectrum is VASP's, of independent electrons on a 3×3×3 mesh, with the empty bands raised by HSE06's shift. Tauc's line is fitted where α is 30,000 to 200,000 per cm, and no gap is given where it ends well below the cells' lowest transitions. The index is at 633 nm, from our DFT code's ε∞, with that spectrum's dispersion.", "check_against_measurements": {"summary": "Against measurements on dense films and bulk glasses of oxides and oxynitrides, this method's mean error, and its root-mean-square error in a change, were: density 1% low and 5% (45 cases); Young's modulus 18% low and 21% (29 cases); index 1% high and 3% (34 cases); dielectric constant κ 3% low and 37% (76 cases); Tauc gap 13% low and 23% (31 cases, and 1 with no value). Over amorphous materials of all sorts, they were 1% high and 2% for 50 bond lengths, and 1% high and 13% for 53 coordination numbers. No formation energy or thermal conductivity was compared. Those cases had ε∞ from VASP's finite field at one k-point, so the index and κ with our DFT code's ε∞ haven't been compared with measurements.", "properties": {"density": {"bar": "met", "least_change_taken_as_resolved": "12%"}, "Young's modulus": {"bar": "missed, with an error in a change of 21% (23% among films), against a bar of 11% and 64% for predicting no change", "least_change_taken_as_resolved": "26%"}, "refractive index": {"bar": "missed, with an error in a change of 4.1% among films, against a bar of 3.5% and 19% for predicting no change", "least_change_taken_as_resolved": "7%"}, "dielectric constant κ": {"bar": "missed, with an error in a change of 37% (45% among films), against a bar of 15% and 90% for predicting no change", "least_change_taken_as_resolved": "57%"}, "mean bond length": {"bar": "missed, with an error in a change of 2.7% among films, against a bar of 2% and 22% for predicting no change", "least_change_taken_as_resolved": "4%"}, "mean coordination number": {"bar": "missed, with an error in a change of 13% (15% among films), against a bar of 10% and 69% for predicting no change", "least_change_taken_as_resolved": "17%"}}}, "density_g_per_cm3": {"mean": 6.571, "standard_error": 0.057, "cells": 6}, "youngs_modulus_gpa": {"mean": 126.758, "standard_error": 5.127, "cells": 6}, "refractive_index": {"mean": 2.136, "standard_error": 0.007, "cells": 4}, "static_dielectric_constant": {"mean": 14.945, "standard_error": 0.441, "cells": 4}, "mean_coordination": {"mean": 5.791, "standard_error": 0.06, "cells": 6}, "mean_bond_length_angstrom": {"mean": 2.069, "standard_error": 0.002, "cells": 6}, "formation_energy_ev_per_atom": {"mean": -1.792, "standard_error": 0.008, "cells": 6}, "reuss_lower_bound_on_youngs_modulus_gpa": 116.14, "neighbours": {"Ga": {"O": {"number": 4.971, "median_distance_angstrom": 1.915}}, "In": {"O": {"number": 6.068, "median_distance_angstrom": 2.172}}, "O": {"Ga": {"number": 0.441, "median_distance_angstrom": 1.915}, "In": {"number": 0.697, "median_distance_angstrom": 2.172}, "Sn": {"number": 2.052, "median_distance_angstrom": 2.067}}, "Sn": {"O": {"number": 5.91, "median_distance_angstrom": 2.067}}}, "notes_on_the_results": {"remarks": ["HSE06's highest filled and lowest empty levels at Γ, which may be a defect's, lie 2.26, 2.25, 2.55, 2.26 eV apart in the cells. It puts the six levels on each side of the gap 1.12 eV further apart, on average, than r²SCAN does.", "No Tauc gap is given, since the fitted line ends below the cells' lowest transitions.", "The cells' own indices are 2.118, 2.153, 2.136, 2.136, and those cells' mean density is 6.568 g/cm³."]}, "run_times": ["r²SCAN response to a field in our DFT code, 4 runs (96 to 104 atoms): 30 to 35 s each on one H100."]}